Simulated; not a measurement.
{"material": "amorphous Si₈₅H₈C₇ at 2.114 g/cm³", "family": "covalent amorphous films", "design": {"base": "Si", "second": "C", "second_percent": 7, "third": "H", "third_percent": 8, "fourth": null, "fourth_percent": 0, "packing": 91}, "nominal_atomic_percent": {"C": 7.0, "H": 8.0, "Si": 85.0}, "method": "One cell of this glass, which learned potentials quenched from the melt and DFT then relaxed. One cell's values scatter about the glass's. Springs hindered gas molecules from forming while it was hot, and where there is Si they also hinder any O from bonding to C or H. The density is an input. So fast a quench leaves far more dangling bonds than a real film has, and the composition may really crystallise or unmix. VASP then calculated the cells in r²SCAN+rVV10 at one k-point, without spin. A cell counts as relaxed if no force is over 0.15 eV/Å. A learned potential proposes how the ions follow a strain or a field, and directions in which it slides are pinned. That can leave one cell's modulus a fifth too high. The moduli are Voigt's averages, an upper bound. Neighbours are counted within 0.4 Å of the sum of their covalent radii but not across four-membered rings, and their means are over the atoms other than hydrogen. The mean bond length averages each kind of bond's median, and leaves out bonds to hydrogen. The formation energy is from the elements' crystals and molecules, whose runs had their own cutoff and k-meshes, with no correction. The electrons' responses are plain r²SCAN's. The spectrum is of independent electrons on a finer mesh, with the empty bands raised by HSE06's shift. The index is at 633 nm, from ε∞ in a finite field, with that spectrum's dispersion. A defect's absorption can pull a cell's index below √ε∞.", "check_against_measurements": {"summary": "Against measurements on deposited films, at their measured densities, this method's mean error, and its root-mean-square error in a change, were: Young's modulus 15% high and 31% (9 cases, and 4 with no value); index 31% high and 76% (10 cases, and 7 with no value); dielectric constant κ 4% low and 23% (13 cases, and 1 with no value). Over amorphous materials of all sorts, they were 1% high and 2% for 50 bond lengths, and 1% high and 13% for 53 coordination numbers. The index did no better than predicting no change. No formation energy or thermal conductivity was compared.", "properties": {"Young's modulus": {"bar": "missed, with an error in a change of 31%, against a bar of 22% and 143% for predicting no change", "least_change_taken_as_resolved": "37%"}, "dielectric constant κ": {"bar": "missed, with an error in a change of 23%, against a bar of 15% and 40% for predicting no change", "least_change_taken_as_resolved": "27%"}, "mean bond length": {"bar": "missed, with an error in a change of 2.7% among films, against a bar of 2% and 22% for predicting no change", "least_change_taken_as_resolved": "4%"}, "mean coordination number": {"bar": "missed, with an error in a change of 13% (15% among films), against a bar of 10% and 69% for predicting no change", "least_change_taken_as_resolved": "17%"}}, "failed": {"refractive index": "an error in a change of 76%, against a bar of 3.5% and 18% for predicting no change"}}, "atoms_in_the_cell": {"C": 8, "H": 8, "Si": 89}, "density_g_per_cm3": 2.114, "youngs_modulus_gpa": 102.988, "mean_coordination": 3.876, "mean_bond_length_angstrom": 2.322, "formation_energy_ev_per_atom": 0.301, "pressure_gpa": -4.056, "bulk_modulus_gpa": 57.116, "shear_modulus_gpa": 42.93, "hse06_gap_between_levels_at_gamma_ev": 0.358, "failures": ["It gave no response to a field. Its gap in r²SCAN is under 0.25 eV, which is too narrow for a finite field."], "structure_from_the_learned_potential": {"cubic_cell_side_angstrom": 12.693, "positions_angstrom": {"C": [[0.358, 1.156, 7.189], [6.133, 0.222, 9.778], [6.833, 0.184, 8.365], [8.276, 0.773, 8.437], [6.96, 3.371, 9.538], [5.462, 6.222, 11.715], [6.655, 5.63, 11.884], [5.695, 2.647, 11.908]], "H": [[7.314, 7.212, 1.338], [5.379, 7.292, 11.953], [6.446, 8.949, 3.859], [6.714, 4.202, 6.973], [6.229, 0.831, 7.708], [7.206, 4.816, 2.088], [5.418, 7.116, 1.808], [8.217, 10.355, 4.523]], "Si": [[5.477, 11.837, 5.164], [9.792, 7.433, 4.53], [11.567, 9.414, 9.662], [1.052, 8.738, 10.36], [12.549, 6.576, 7.364], [0.75, 0.754, 11.566], [6.324, 1.207, 0.191], [0.405, 1.63, 5.323], [0.91, 6.455, 5.22], [7.148, 11.43, 6.933], [5.629, 2.082, 10.078], [8.337, 1.737, 1.294], [11.228, 9.789, 0.416], [0.048, 4.992, 10.965], [2.353, 12.602, 9.868], [0.19, 2.772, 8.202], [12.007, 7.348, 3.557], [7.255, 12.459, 11.276], [11.116, 3.915, 3.231], [9.054, 3.368, 12.471], [11.639, 1.656, 2.188], [9.212, 0.095, 6.924], [9.331, 9.757, 3.725], [11.617, 11.969, 12.028], [11.706, 4.382, 6.995], [4.624, 9.62, 9.777], [2.04, 10.091, 6.66], [10.556, 6.036, 10.684], [11.683, 5.672, 1.814], [9.343, 10.686, 1.474], [3.785, 5.455, 11.451], [9.365, 1.685, 5.202], [3.211, 5.493, 9.151], [2.213, 9.001, 12.526], [7.039, 3.866, 11.419], [9.871, 5.526, 0.186], [11.72, 12.447, 7.529], [1.918, 10.027, 2.001], [5.388, 9.948, 3.535], [7.534, 10.495, 12.616], [9.196, 5.03, 4.466], [4.852, 5.16, 4.186], [11.284, 0.618, 4.231], [10.356, 8.359, 11.265], [3.392, 8.756, 3.391], [4.107, 6.722, 2.394], [2.479, 12.428, 2.169], [2.421, 10.093, 9.044], [2.676, 6.699, 0.438], [1.125, 6.493, 9.399], [7.107, 4.431, 3.533], [6.833, 4.815, 8.339], [12.346, 10.42, 6.373], [3.922, 3.242, 12.196], [9.185, 7.804, 6.863], [2.472, 3.294, 8.306], [0.088, 4.018, 4.944], [10.124, 0.229, 1.014], [12.369, 2.642, 10.452], [4.963, 7.05, 6.04], [4.596, 11.882, 10.17], [7.675, 2.114, 3.548], [7.058, 8.958, 7.049], [12.403, 9.519, 2.532], [10.06, 2.375, 10.592], [9.469, 3.832, 6.687], [2.798, 8.041, 5.525], [0.958, 5.125, 0.587], [5.589, 10.581, 1.227], [6.457, 8.317, 9.236], [3.255, 2.238, 10.175], [5.573, 1.064, 3.676], [5.185, 6.454, 8.324], [7.885, 6.743, 0.046], [3.229, 12.12, 6.01], [11.124, 11.686, 9.735], [7.978, 8.578, 11.262], [2.522, 3.236, 1.427], [11.393, 10.866, 4.23], [8.551, 2.626, 8.76], [3.801, 2.791, 3.646], [4.193, 10.167, 12.031], [4.856, 0.078, 1.643], [1.143, 1.364, 1.134], [9.052, 5.8, 8.273], [11.305, 8.604, 7.506], [2.217, 0.888, 7.669], [9.182, 0.247, 10.033], [2.397, 0.866, 4.318]]}}, "structure_relaxed_by_dft": {"cubic_cell_side_angstrom": 12.693, "positions_angstrom": {"C": [[0.339, 1.17, 7.185], [6.113, 0.23, 9.785], [6.801, 0.162, 8.365], [8.254, 0.735, 8.439], [6.974, 3.368, 9.537], [5.452, 6.234, 11.707], [6.655, 5.639, 11.874], [5.681, 2.665, 11.912]], "H": [[7.331, 7.245, 1.362], [5.361, 7.299, 11.982], [6.433, 8.953, 3.861], [6.832, 4.298, 6.978], [6.191, 0.804, 7.696], [7.209, 4.773, 2.052], [5.422, 7.125, 1.757], [8.206, 10.33, 4.543]], "Si": [[5.486, 11.842, 5.15], [9.805, 7.41, 4.552], [11.573, 9.432, 9.648], [1.058, 8.768, 10.347], [12.54, 6.578, 7.342], [0.715, 0.8, 11.559], [6.315, 1.223, 0.195], [0.401, 1.621, 5.313], [0.939, 6.437, 5.213], [7.134, 11.392, 6.943], [5.632, 2.095, 10.075], [8.311, 1.73, 1.304], [11.226, 9.773, 0.423], [0.009, 5.01, 10.945], [2.335, 12.602, 9.889], [0.173, 2.811, 8.184], [12.022, 7.337, 3.565], [7.251, 12.47, 11.303], [11.1, 3.897, 3.254], [9.053, 3.356, 12.488], [11.61, 1.663, 2.167], [9.216, 0.072, 6.919], [9.33, 9.747, 3.745], [11.606, 11.956, 12.029], [11.648, 4.403, 6.992], [4.676, 9.649, 9.77], [2.052, 10.093, 6.61], [10.53, 6.069, 10.698], [11.658, 5.664, 1.829], [9.342, 10.665, 1.482], [3.785, 5.458, 11.435], [9.395, 1.656, 5.175], [3.198, 5.495, 9.132], [2.191, 9.0, 12.535], [7.042, 3.877, 11.422], [9.852, 5.52, 0.207], [11.717, 12.456, 7.528], [1.907, 10.042, 2.002], [5.395, 9.966, 3.507], [7.54, 10.497, 12.602], [9.207, 5.018, 4.492], [4.897, 5.202, 4.165], [11.306, 0.596, 4.196], [10.369, 8.384, 11.258], [3.394, 8.781, 3.371], [4.114, 6.745, 2.373], [2.467, 12.438, 2.16], [2.502, 10.028, 8.986], [2.659, 6.698, 0.437], [1.11, 6.507, 9.384], [7.129, 4.43, 3.512], [6.916, 4.853, 8.378], [12.355, 10.431, 6.366], [3.902, 3.237, 12.186], [9.213, 7.76, 6.913], [2.466, 3.3, 8.288], [0.081, 4.012, 4.954], [10.089, 0.22, 1.009], [12.326, 2.66, 10.421], [5.035, 7.127, 6.115], [4.593, 11.882, 10.261], [7.682, 2.106, 3.558], [7.064, 8.874, 7.045], [12.407, 9.507, 2.527], [10.036, 2.359, 10.601], [9.459, 3.747, 6.685], [2.828, 8.041, 5.511], [0.927, 5.132, 0.584], [5.593, 10.582, 1.204], [6.469, 8.291, 9.264], [3.245, 2.21, 10.154], [5.574, 1.069, 3.656], [5.211, 6.431, 8.379], [7.875, 6.754, 0.061], [3.24, 12.119, 6.007], [11.118, 11.706, 9.729], [7.994, 8.581, 11.264], [2.508, 3.251, 1.416], [11.404, 10.864, 4.214], [8.543, 2.6, 8.733], [3.797, 2.795, 3.641], [4.188, 10.142, 12.018], [4.849, 0.085, 1.634], [1.121, 1.379, 1.133], [9.145, 5.83, 8.426], [11.319, 8.62, 7.493], [2.182, 0.861, 7.685], [9.156, 0.222, 10.041], [2.393, 0.86, 4.308]]}}, "run_times": ["melt and quenches on learned NEPs in LAMMPS, and an anneal on PET-MAD-S 1.6, 6 runs (103 to 108 atoms): 2,089 to 2,813 s each on 4 vCPUs (Intel Xeon).", "r²SCAN+rVV10 relaxation in VASP, 6 runs (103 to 108 atoms): 333 to 1,816 s each on 16 vCPUs (AMD EPYC, Intel Xeon).", "a step, with no result, 4 runs: 78 to 116 s each on 16 vCPUs (AMD EPYC, Intel Xeon).", "r²SCAN+rVV10 elastic constants in VASP, 6 runs (103 to 108 atoms): 717 to 2,361 s each on 16 vCPUs (AMD EPYC, Intel Xeon).", "HSE06 levels in VASP, 4 runs (103 to 108 atoms): 103 to 810 s each on 16 vCPUs (AMD EPYC, Intel Xeon).", "r²SCAN optical spectrum in VASP, 4 runs (103 to 108 atoms): 475 to 1,190 s each on 16 vCPUs (AMD EPYC, Intel Xeon)."]}